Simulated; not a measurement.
{"formula": "CuZn2GaTe4", "space_group": "I-42m", "property": "relaxed structure and formation energy", "method": {"name": "r²SCAN+rVV10", "program": "dft", "known_error": "On compounds with a large volume per atom in our tests, it missed measured formation enthalpies by 0.06 eV per atom and volumes by 1.7% on average. Its competing phases and elements may have used any of our builds. Put on one zero, their energies agreed within 0.13 meV per atom in nine of ten, but about one magnetic run in fifty ended in another state."}, "notes": ["A learned potential took the relaxation's first steps, and DFT finished it. No distortion of lower symmetry was looked for, except any that an order of spins or orbitals brings, so the crystal may be unstable against one.", "The values with spin–orbit coupling rest on a further run, with no atom moved. All the others leave it out.", "The hull is built from a list of measured and predicted phases of these elements, in the same method. Most of those were relaxed by a learned potential and then loosely by DFT, which in a few left the potential's cell as it was.", "In our tests the cohesive energies of 22 transition metals missed by 0.4 eV per atom on average, and a compound carries its elements' errors in proportion.", "The formation energy is relative to fcc Cu, hcp Zn, α-Ga and trigonal Te.", "Our list of phases has no other structure of this formula, so none was compared.", "The relaxed crystal is itself among the listed phases, one from the Materials Project.", "r²SCAN+rVV10 puts Cu's and Ag's filled d levels too high, so such a compound's gap is typically 0.6 to 1.1 eV too narrow, and can close.", "With spin–orbit coupling a gap in r²SCAN+rVV10 is usually too narrow, so it needn't be nearer the real one than the gap without."], "structure": {"cell": {"a": 6.041, "c": 12.051}, "sites": [["Cu", "2a", 0, 0, 0], ["Zn", "4d", 0, 0.5, 0.25], ["Ga", "2b", 0, 0, 0.5], ["Te", "8i", 0.245, 0.245, 0.1228]], "relaxed_in": "r²SCAN+rVV10", "before_relaxation": {"source": "a calculated one from the Materials Project", "space_group": "I-42m", "cell": {"a": 6.138, "c": 12.228}, "sites": [["Cu", "2a", 0, 0, 0], ["Zn", "4d", 0, 0.5, 0.25], ["Ga", "2b", 0, 0, 0.5], ["Te", "8i", 0.2444, 0.2444, 0.1226]]}}, "values": {"formation_energy_eV_per_atom": -0.422, "energy_above_hull_meV_per_atom": 5, "cohesive_energy_eV_per_atom": 2.99, "band_gap_eV": 1.18, "gap_is_direct": true, "least_direct_gap_eV": 1.18, "density_g_per_cm3": 5.85, "volume_Å3_per_atom": 27.49, "magnetic_order": "none", "formation_energy_with_spin_orbit_eV_per_atom": -0.413, "band_gap_with_spin_orbit_eV": 0.98, "least_direct_gap_with_spin_orbit_eV": 0.98, "dimensions_of_bonding": 3, "is_polar": false, "nearest_neighbours_Å": {"Cu–Te": 2.56, "Ga–Te": 2.63, "Zn–Te": 2.63}, "neighbours": {"Cu": "4 Te at 2.56 Å [CuTe₄ tetrahedron]", "Zn": "4 Te at 2.63 Å [ZnTe₄ tetrahedron]", "Ga": "4 Te at 2.63 Å [GaTe₄ tetrahedron]", "Te": "1 Cu at 2.56 Å, 2 Zn at 2.63 Å and 1 Ga at 2.63 Å"}, "lowest_mixture_of_other_formulas": [{"formula": "ZnTe", "space_group": "F-43m", "share_of_atoms": 0.5, "formation_energy_eV_per_atom": -0.534, "structure_is_from": "the Materials Project"}, {"formula": "CuGaTe2", "space_group": "I-42d", "share_of_atoms": 0.5, "formation_energy_eV_per_atom": -0.32, "structure_is_from": "the Materials Project"}], "energy_above_that_mixture_meV_per_atom": 5}, "notes_on_the_results": {"notes": ["Through its 4 Te, Cu shares corners with 8 Zn and 4 Ga. Through its 4 Te, Zn shares corners with 4 Cu, 4 Zn (Zn–Te–Zn 109°) and 4 Ga. Through its 4 Te, Ga shares corners with 4 Cu and 8 Zn.", "No moments survive from a start with parallel spins.", "The band gap is direct, at Γ."]}, "run_times": {"relaxation_and_ground_state": ["The learned potential PET-MAD, first guess at the structure, which DFT may not use (8 atoms): 10 s on 4 vCPUs (AMD EPYC).", "r²SCAN+rVV10 single point, 3 runs (8 atoms): from 5 s (32 k-points) to 21 s (75 k-points, spin-polarised) on 4 vCPUs, summing to 36 s.", "r²SCAN+rVV10 relaxation (8 atoms, 75 k-points, 5 steps): 12 s on 4 vCPUs (AMD EPYC 9R45).", "r²SCAN+rVV10 single point with band energies, 2 runs (8 atoms, 75 k-points): 6 s (bands at 17 k-points) and 37 s (bands at 49 k-points) on 4 vCPUs (AMD EPYC).", "r²SCAN+rVV10+SOC single point with band energies, 2 runs (8 atoms, 32 k-points): 14 s (bands at 8 k-points) and 51 s (with a search for the band edges over many further k-points) on 4 vCPUs.", "Together these used 11 vCPU-minutes."]}}